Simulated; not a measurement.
{"formula": "NdCuSe2", "space_group": "P2_1/c", "property": "Bader charges", "method": {"name": "r²SCAN, with Bader's analysis of the density", "program": "our DFT code", "known_error": "In our tests on ten compounds of lanthanides with 4f in the core, our DFT code's charge on the lanthanide was 0.03 to 0.08 e higher than VASP's, and no other element's differed by more."}, "notes": ["Sites are numbered by element in the order of the structure's list, and are given only where an element's atoms differ by 0.05 e or more.", "A Bader charge is not an oxidation state: in a salt it's usually smaller, and in an alloy it also counts how the atoms share the space.", "Our own script averages the atoms' charges, and gives any maximum of the density on a bond between two like atoms of a non-metal or metalloid to those atoms.", "The remaining notes are on the crystal's structure and ground state.", "Nd is calculated as trivalent, with its 4f electrons held in the core, so their moment and levels are left out. Its PAW file is pslibrary's, regenerated with an added f projector that was set by agreement with VASP.", "r²SCAN puts Cu's and Ag's filled d levels too high, so such a compound's gap is typically 0.6 to 1.1 eV too narrow, and can close."], "structure": {"cell": {"a": 6.748, "b": 7.478, "c": 7.182, "beta": 96.76}, "sites": [["Nd", "4e", 0.1926, 0.047, 0.2998], ["Cu", "4e", 0.4298, 0.6569, 0.4516], ["Se", "4e", 0.0834, 0.724, 0.4978], ["Se", "4e", 0.4058, 0.1134, 0.7219]], "relaxed_in": "r²SCAN", "starting_structure": "a measured one from the Crystallography Open Database"}, "values": {"mean_charges_e": {"Nd": 1.86, "Cu": 0.34, "Se": -1.1}, "charges_of_unlike_sites_e": {"Se1": -1.16, "Se2": -1.04}, "mean_basin_volumes_Å3": {"Nd": 19.4, "Cu": 14.1, "Se": 28.2}}, "ground_state": {"method": "r²SCAN", "program": "our DFT code", "energy_above_hull_meV_per_atom": 0, "magnetic_order_without_4f_moments": "none"}, "run_times": {"this_property": ["Our DFT code, r²SCAN single point with Bader charges (16 atoms, 120 k-points): 25 s on 16 vCPUs (AMD EPYC)."]}}